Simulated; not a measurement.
{"formula": "Na4PaPu3S8", "space_group": "R-3m", "property": "relaxed structure and formation energy", "method": {"name": "r²SCAN", "program": "dft", "known_error": "On compounds of Pa to Cm in our tests, with or without rVV10, it missed over 50 measured formation enthalpies by 0.07 to 0.08 eV per atom and 147 volumes by 2.2% on average."}, "notes": ["A learned potential took the relaxation's first steps, and DFT finished it. No distortion of lower symmetry was looked for, except any that an order of spins or orbitals brings, so the crystal may be unstable against one.", "The values with spin–orbit coupling rest on a further run, with no atom moved and the spins started along c. All the others leave it out. With Pa to Cm we haven't tested the coupling's effect on the formation energy against measurement, and it can differ much between functionals and between programs.", "The hull is built from a list of measured and predicted phases of these elements, in the same method. Most of those were relaxed by a learned potential and then loosely by DFT, which in a few left the potential's cell as it was.", "In our tests the cohesive energies of Th to Cm missed by up to 1 eV per atom.", "The density takes Pu's mass number as 244.", "The states at the Fermi level are averaged over about 0.1 eV.", "A label such as Na1 counts that element's sites, in the structure's order.", "Our list of phases has no other structure of this formula, so none was compared.", "Few compounds of Pa have been made, so a missing competing phase is likelier than usual.", "A partly filled 5f shell has several states in r²SCAN, and a calculation can end in one that is up to 0.1 eV per atom above the lowest, with another gap and another ranking of the magnetic orders.", "The moments on protactinium and plutonium are the spins alone, without the orbital moment, which opposes the spin and is usually as large or larger. The real moments on protactinium and plutonium, and their order, may be quite different, or they may vanish. With five 5f electrons plutonium's real moment is about 1 μB at most, and with six it is zero, so a larger spin here doesn't mean a larger real moment.", "Protactinium and plutonium have no stable isotopes, so this crystal is radioactive.", "r²SCAN can give a metal moments that are too large, or that the real one lacks, and can choose the wrong order."], "caution": "Some of these results are doubtful; see the notes after them.", "structure": {"cell": {"a": 8.189, "c": 19.787}, "sites": [["Na", "3a", 0, 0, 0], ["Na", "9e", 0.5, 0, 0], ["Pa", "3b", 0, 0, 0.5], ["Pu", "9d", 0.5, 0, 0.5], ["S", "6c", 0, 0, 0.2443], ["S", "18h", 0.1624, 0.8376, 0.5771]], "relaxed_in": "r²SCAN", "before_relaxation": {"source": "a calculated one from the Alexandria database", "space_group": "R-3m", "cell": {"a": 8.079, "c": 19.929}, "sites": [["Na", "3a", 0, 0, 0], ["Na", "9e", 0.5, 0, 0], ["Pa", "3b", 0, 0, 0.5], ["Pu", "9d", 0.5, 0, 0.5], ["S", "6c", 0, 0, 0.2421], ["S", "18h", 0.1624, 0.8376, 0.5758]]}}, "values": {"formation_energy_eV_per_atom": -1.898, "energy_above_hull_meV_per_atom": 3, "cohesive_energy_eV_per_atom": 4.65, "band_gap_eV": 0.0, "states_at_fermi_level_per_eV_per_atom": 0.63, "unenhanced_sommerfeld_coefficient_mJ_per_K2_per_mol_of_atoms": 1.49, "density_g_per_cm3": 5.69, "volume_Å3_per_atom": 23.94, "magnetic_order": "ferromagnetic", "kind_of_order_is_decided_in_this_method": false, "net_moment_μB_per_formula_unit": 17.0, "formation_energy_with_spin_orbit_eV_per_atom": -1.875, "band_gap_with_spin_orbit_eV": 0.0, "states_at_fermi_level_with_spin_orbit_per_eV_per_atom": 0.64, "dimensions_of_bonding": 3, "is_polar": false, "nearest_neighbours_Å": {"Pa–S": 2.76, "Pu–S": 2.82, "Na–S": 2.93}, "neighbours": {"Na1": "6 S at 3.00 Å [NaS₆ octahedron]", "Na2": "6 S (4 at 2.93 and 2 at 2.95 Å) [NaS₆ octahedron, angles 86 to 94°]", "Pa": "6 S at 2.76 Å [PaS₆ octahedron]", "Pu": "6 S (2 at 2.82 and 4 at 2.84 Å) [PuS₆ octahedron, angles 85 to 95°]", "S1": "3 Pu at 2.82 Å and 3 Na at 2.95 Å", "S2": "1 Pa at 2.76 Å, 2 Pu at 2.84 Å and 3 Na (2 at 2.93 and 1 at 3.00 Å)"}, "lowest_mixture_of_other_formulas": [{"formula": "Na2PaS3", "space_group": "C2/m", "share_of_atoms": 0.375, "formation_energy_eV_per_atom": -1.759, "structure_is_by_analogy": true}, {"formula": "NaPuS2", "space_group": "R-3m", "share_of_atoms": 0.375, "formation_energy_eV_per_atom": -1.938, "structure_is_by_analogy": true}, {"formula": "NaPu3S4", "space_group": "Cmmm", "share_of_atoms": 0.25, "formation_energy_eV_per_atom": -2.057, "structure_is_from": "Alexandria"}], "energy_above_that_mixture_meV_per_atom": 3}, "notes_on_the_results": {"notes": ["Through its 6 S, Na1 shares edges with 6 Na and 6 Pu, and corners with 6 Pa. Through its 6 S, Na2 shares edges with 6 Na, 2 Pa and 4 Pu, and corners with 6 Pu. Through its 6 S, Pa shares edges with 6 Na and 6 Pu, and corners with 6 Na. Through its 6 S, Pu shares edges with 6 Na, 2 Pa and 4 Pu, and corners with 6 Na.", "The formation energy is relative to bcc Na, tetragonal Pa, distorted δ-Pu (not its usual form, antiferromagnetic in r²SCAN, unlike the real metal) and orthorhombic S₈.", "The magnetic order is undecided, since the lowest states are too close to rank with confidence.", "Any gap is under 0.05 eV. Its Fermi level lies less than 0.1 eV above a gap of about 0.3 eV, with 1 electron between them for every 16 atoms. r²SCAN puts the filled 5f levels of protactinium and plutonium too high and the empty ones too low, which can close a gap, and then makes its magnetic order unreliable."]}, "run_times": {"relaxation_and_ground_state": ["The learned potential PET-OMat, first guess at the structure, which DFT may not use (16 atoms): 8 s on 4 vCPUs (Intel Xeon).", "r²SCAN single point (16 atoms, 3×3×3 k-mesh, spin-polarised): 98 s on 4 vCPUs (Intel Xeon).", "r²SCAN single point, 22 runs (spin-polarised): from 14 s (16 atoms, 128 k-points, light settings) to 6.1 min (64 atoms, 128 k-points) on 16 vCPUs, summing to 46 min.", "r²SCAN relaxation (16 atoms, 5×5×5 k-mesh, spin-polarised, 6 steps): 3.3 min on 16 vCPUs (Intel Xeon).", "r²SCAN single point with band energies, 2 runs (16 atoms, 8×8×8 k-mesh, spin-polarised): 2.4 min (bands at 14 k-points) and 4.1 min (bands at 65 k-points) on 16 vCPUs.", "r²SCAN single point with density of states (16 atoms, 4×4×4 k-mesh, 8×8×8 k-mesh for the density of states, spin-polarised): 56 s on 16 vCPUs (AMD EPYC).", "r²SCAN+SOC single point with density of states (16 atoms, 4×4×4 k-mesh, 8×8×8 k-mesh for the density of states): 3.4 min on 16 vCPUs (AMD EPYC).", "Together these used 16 vCPU-hours."]}}